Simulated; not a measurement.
{"series": "Permittivity and gap: rutile MO₂, stress-free", "what_changes": "M", "about": "These values are gathered from the members' own records, and the series may have further members that aren't given here. A pair of members is compared in the methods that have both. The methods disagree on it if two put it in opposite orders, each by more than any stated margin, and it's otherwise too close to tell if one is within that margin. Signs are counted likewise. A percentage is null where the mean size is within the margin. Agreement between methods doesn't show that they're right.", "quantities": [{"quantity": "1000 over the mean static permittivity", "methods_and_checks": [{"for": ["Ge", "Sn"], "about": "DFT in VASP at 0 K, in small ordered cells, from structures that the learned potential PET-MAD proposed. Each functional has its own relaxations. A ferroelectric cell's permittivity is that of one frozen domain. So a dopant or strain that makes it more polar can lower it here, and yet raise it at room temperature, by bringing the Curie point nearer. No such permittivity has a check against measurements. Of the checks against measurements that bear on such cells, r²SCAN+rVV10 passed 1 and missed 2, as the members' records say."}, {"for": ["Ti"], "about": "DFT in VASP at 0 K, in small ordered cells, from structures that the learned potential PET-MAD proposed. Each functional has its own relaxations. A ferroelectric cell's permittivity is that of one frozen domain. So a dopant or strain that makes it more polar can lower it here, and yet raise it at room temperature, by bringing the Curie point nearer. No such permittivity has a check against measurements. Of the checks against measurements that bear on such cells, r²SCAN+rVV10 passed 1 and missed 2, as the members' records say. Undoped rutile TiO₂ is much too soft here. Its permittivity in r²SCAN+rVV10 is about 270 along a and 440 along c, against a measured 90 and 167 at room temperature, and 115 and 251 at 4 K (Samara and Peercy). So it probably turns polar too readily with strain or dopants. In PBEsol even the stress-free crystal distorts, by its vibration at (½, ½, ¼), which the real one doesn't."}], "members": [{"member": "Ge", "r²SCAN+rVV10": 78.2, "PBEsol": 70.1, "LDA": 76.4}, {"member": "Sn", "note": "Its own record lists a doubt.", "r²SCAN+rVV10": 86.5, "PBEsol": 80.0, "LDA": 83.6}, {"member": "Ti", "note": "Its own record lists a doubt.", "r²SCAN+rVV10": 3.1, "PBEsol": 2.1, "LDA": 4.1}], "agreement": {"margin": 0.7, "all methods": {"on_each_member's_sign": {"agree": 3, "disagree": 0}, "on_each_pair's_order": {"agree": 3, "disagree": 0}}, "PBEsol against r²SCAN+rVV10": {"on_each_member's_sign": {"agree": 3, "disagree": 0}, "on_each_pair's_order": {"agree": 3, "disagree": 0}, "mean_difference": -5.2, "mean_absolute_difference_as_percent_of_the_mean_size": 9.3, "mean_absolute_difference_in_changes_between_members_as_percent_of_their_mean_size": 8.5}, "LDA against r²SCAN+rVV10": {"on_each_member's_sign": {"agree": 3, "disagree": 0}, "on_each_pair's_order": {"agree": 3, "disagree": 0}, "mean_difference": -1.23, "mean_absolute_difference_as_percent_of_the_mean_size": 3.4, "mean_absolute_difference_in_changes_between_members_as_percent_of_their_mean_size": 4.7}}}, {"quantity": "the permittivity between fields of ±1 MV/cm along the most polarisable axis", "methods_and_checks": ["DFT in VASP at 0 K, in small ordered cells, from structures that the learned potential PET-MAD proposed. Each functional has its own relaxations. Of the checks against measurements that bear on such cells, r²SCAN+rVV10 passed none and missed 1, as the members' records say."], "members": [{"member": "Ge", "r²SCAN+rVV10": 13.9, "PBEsol": 15.8, "LDA": 14.3}, {"member": "Sn", "note": "Its own record lists a doubt.", "r²SCAN+rVV10": 12.3, "PBEsol": 13.6, "LDA": 12.9}, {"member": "Ti", "note": "Its own record lists a doubt.", "r²SCAN+rVV10": 304.0, "PBEsol": 415.0, "LDA": 272.0}], "agreement": {"margin": 8.2, "all methods": {"on_each_member's_sign": {"agree": 3, "disagree": 0}, "on_each_pair's_order": {"agree": 2, "disagree": 0, "too_close_to_tell": 1}}, "PBEsol against r²SCAN+rVV10": {"on_each_member's_sign": {"agree": 3, "disagree": 0}, "on_each_pair's_order": {"agree": 2, "disagree": 0, "too_close_to_tell": 1}, "mean_difference": 38.1, "mean_absolute_difference_as_percent_of_the_mean_size": 34.6, "mean_absolute_difference_in_changes_between_members_as_percent_of_their_mean_size": 37.6}, "LDA against r²SCAN+rVV10": {"on_each_member's_sign": {"agree": 3, "disagree": 0}, "on_each_pair's_order": {"agree": 2, "disagree": 0, "too_close_to_tell": 1}, "mean_difference": -10.3, "mean_absolute_difference_as_percent_of_the_mean_size": 10.0, "mean_absolute_difference_in_changes_between_members_as_percent_of_their_mean_size": 11.2}}}, {"quantity": "the gap, in eV", "methods_and_checks": ["DFT in VASP at 0 K, in small ordered cells, from structures that the learned potential PET-MAD proposed. Each functional has its own relaxations, but for the hybrids and any G₀W₀, which are on the r²SCAN+rVV10 structures. Of the checks against measurements that bear on such cells, HSE06 passed 1 and missed none, as the members' records say."], "members": [{"member": "Ge", "r²SCAN+rVV10": 2.47, "PBEsol": 1.59, "LDA": 1.94, "HSE06": 3.77, "dielectric-dependent hybrid": 4.29, "G₀W₀": 4.25}, {"member": "Sn", "note": "Its own record lists a doubt.", "r²SCAN+rVV10": 1.78, "PBEsol": 0.92, "LDA": 1.19, "HSE06": 2.91, "dielectric-dependent hybrid": 3.3, "G₀W₀": 3.01}, {"member": "Ti", "note": "Its own record lists a doubt.", "r²SCAN+rVV10": 2.21, "PBEsol": 1.87, "LDA": 1.84, "HSE06": 3.4, "dielectric-dependent hybrid": 3.0, "G₀W₀": 3.56}], "agreement": {"margin": 0.02, "all methods": {"on_each_member's_sign": {"agree": 3, "disagree": 0}, "on_each_pair's_order": {"agree": 1, "disagree": 2}}, "PBEsol against r²SCAN+rVV10": {"on_each_member's_sign": {"agree": 3, "disagree": 0}, "on_each_pair's_order": {"agree": 2, "disagree": 1}, "mean_difference": -0.693, "mean_absolute_difference_as_percent_of_the_mean_size": 32.2, "mean_absolute_difference_in_changes_between_members_as_percent_of_their_mean_size": 78.3}, "LDA against r²SCAN+rVV10": {"on_each_member's_sign": {"agree": 3, "disagree": 0}, "on_each_pair's_order": {"agree": 3, "disagree": 0}, "mean_difference": -0.497, "mean_absolute_difference_as_percent_of_the_mean_size": 23.1, "mean_absolute_difference_in_changes_between_members_as_percent_of_their_mean_size": 31.9}, "HSE06 against r²SCAN+rVV10": {"on_each_member's_sign": {"agree": 3, "disagree": 0}, "on_each_pair's_order": {"agree": 3, "disagree": 0}, "mean_difference": 1.21, "mean_absolute_difference_as_percent_of_the_mean_size": 56.0, "mean_absolute_difference_in_changes_between_members_as_percent_of_their_mean_size": 24.6}, "dielectric-dependent hybrid against r²SCAN+rVV10": {"on_each_member's_sign": {"agree": 3, "disagree": 0}, "on_each_pair's_order": {"agree": 2, "disagree": 1}, "mean_difference": 1.38, "mean_absolute_difference_as_percent_of_the_mean_size": 63.9, "mean_absolute_difference_in_changes_between_members_as_percent_of_their_mean_size": 149.3}, "G₀W₀ against r²SCAN+rVV10": {"on_each_member's_sign": {"agree": 3, "disagree": 0}, "on_each_pair's_order": {"agree": 3, "disagree": 0}, "mean_difference": 1.45, "mean_absolute_difference_as_percent_of_the_mean_size": 67.5, "mean_absolute_difference_in_changes_between_members_as_percent_of_their_mean_size": 79.7}}}]}